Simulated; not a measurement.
{"formula": "BaCu2V2O8", "space_group": "I-42d", "property": "infrared spectrum", "method": {"name": "r²SCAN, from the harmonic vibrations at Γ and the Born charges, with those charges from Berry phases, and with the electronic permittivity in HSE06", "program": "dft", "known_error": "In our tests of r²SCAN on 200 measured infrared and Raman lines of 41 crystals, half of the frequencies were within 1.6% and nine in ten within 7%, soft ones worst, but no intensity was compared with a measurement; none of those tests was on a magnet."}, "notes": ["In our tests HSE06's electronic permittivity was 5% below the measured one in MnO, and 7 to 25% below PBEsol+U's in four oxides.", "By symmetry, the optical modes are 17A1 + 19B1, seen in Raman spectra alone; 20B2 + 39E, seen in both Raman and infrared spectra; and 19A2, seen in neither.", "Only a few kinds of bond are examined in naming a mode's motion, so it may also stretch others.", "The magnetic order has less symmetry than the atoms, and the modes are averaged over its domains, so any splitting that it causes is left out.", "The lines are at their harmonic, transverse frequencies. Stability away from Γ wasn't calculated. Intensities are areas, averaged over directions and for a mole of the formula as it's written. A relative one has the largest as 100, and is null where symmetry forbids the line. Brackets give the direction of the field that is absorbed. Only the main shares of the kinetic energy are given.", "The remaining notes are on the crystal's structure and ground state.", "r²SCAN can choose the wrong magnetic order, or give one to a crystal that really has none."], "caution": "The crystal's structure or ground state is in some doubt; see the notes after the results.", "values": {"infrared_active_lines": 59, "strongest_line_cm-1": 767, "its_intensity_km_per_mol": 3223, "total_intensity_km_per_mol": 10466, "highest_polar_longitudinal_frequency_cm-1": 929, "lines": [{"frequency_cm-1": 47, "symmetry": "B2 (∥ c)", "relative_intensity": 1, "raman_active": true, "kinetic_energy": "Ba 48%, O 21%, V 20%"}, {"frequency_cm-1": 65, "symmetry": "E (⊥ c)", "relative_intensity": 0, "raman_active": true, "kinetic_energy": "Ba 82%"}, {"frequency_cm-1": 67, "symmetry": "B1", "relative_intensity": null, "raman_active": true, "kinetic_energy": "Ba 97%"}, {"frequency_cm-1": 74, "symmetry": "A2", "relative_intensity": null, "raman_active": false, "kinetic_energy": "O 40%, V 34%, Cu 26%", "motion": "shifts VO₄ groups"}, {"frequency_cm-1": 75, "symmetry": "E (⊥ c)", "relative_intensity": 0, "raman_active": true, "kinetic_energy": "Ba 88%"}, {"frequency_cm-1": 89, "symmetry": "B2 (∥ c)", "relative_intensity": 0, "raman_active": true, "kinetic_energy": "Ba 61%, Cu 22%"}, {"frequency_cm-1": 92, "symmetry": "E (⊥ c)", "relative_intensity": 0, "raman_active": true, "kinetic_energy": "Ba 53%, Cu 26%"}, {"frequency_cm-1": 98, "symmetry": "E (⊥ c)", "relative_intensity": 3, "raman_active": true, "kinetic_energy": "Ba 47%, Cu 23%, O 21%"}, {"frequency_cm-1": 99, "symmetry": "A1", "relative_intensity": null, "raman_active": true, "kinetic_energy": "Cu 62%, V 19%, O 19%"}, {"frequency_cm-1": 102, "symmetry": "B1", "relative_intensity": null, "raman_active": true, "kinetic_energy": "Ba 69%, Cu 25%"}, {"frequency_cm-1": 104, "symmetry": "B2 (∥ c)", "relative_intensity": 0, "raman_active": true, "kinetic_energy": "Cu 66%, O 19%"}, {"frequency_cm-1": 105, "symmetry": "E (⊥ c)", "relative_intensity": 0, "raman_active": true, "kinetic_energy": "Cu 49%, O 24%"}, {"frequency_cm-1": 106, "symmetry": "A2", "relative_intensity": null, "raman_active": false, "kinetic_energy": "Cu 72%, O 17%"}, {"frequency_cm-1": 123, "symmetry": "E (⊥ c)", "relative_intensity": 1, "raman_active": true, "kinetic_energy": "Cu 58%, Ba 19%, O 17%"}, {"frequency_cm-1": 124, "symmetry": "B2 (∥ c)", "relative_intensity": 0, "raman_active": true, "kinetic_energy": "Cu 44%, Ba 25%, O 25%"}, {"frequency_cm-1": 127, "symmetry": "E (⊥ c)", "relative_intensity": 0, "raman_active": true, "kinetic_energy": "O 37%, V 30%, Ba 19%"}, {"frequency_cm-1": 131, "symmetry": "A2", "relative_intensity": null, "raman_active": false, "kinetic_energy": "Cu 46%, O 41%"}, {"frequency_cm-1": 131, "symmetry": "E (⊥ c)", "relative_intensity": 0, "raman_active": true, "kinetic_energy": "O 33%, Cu 31%, V 19%"}, {"frequency_cm-1": 133, "symmetry": "B1", "relative_intensity": null, "raman_active": true, "kinetic_energy": "Cu 66%, Ba 27%"}, {"frequency_cm-1": 133, "symmetry": "A2", "relative_intensity": null, "raman_active": false, "kinetic_energy": "Cu 48%, O 44%"}, {"frequency_cm-1": 138, "symmetry": "B2 (∥ c)", "relative_intensity": 0, "raman_active": true, "kinetic_energy": "O 44%, V 33%, Ba 15%", "motion": "shifts VO₄ groups"}, {"frequency_cm-1": 142, "symmetry": "A1", "relative_intensity": null, "raman_active": true, "kinetic_energy": "Cu 41%, O 33%, V 26%"}, {"frequency_cm-1": 147, "symmetry": "B2 (∥ c)", "relative_intensity": 0, "raman_active": true, "kinetic_energy": "O 68%, V 16%"}, {"frequency_cm-1": 148, "symmetry": "E (⊥ c)", "relative_intensity": 0, "raman_active": true, "kinetic_energy": "O 41%, Cu 36%, V 21%"}, {"frequency_cm-1": 156, "symmetry": "B1", "relative_intensity": null, "raman_active": true, "kinetic_energy": "O 39%, V 34%, Cu 25%", "motion": "shifts VO₄ groups"}, {"frequency_cm-1": 157, "symmetry": "A2", "relative_intensity": null, "raman_active": false, "kinetic_energy": "O 72%, V 26%"}, {"frequency_cm-1": 164, "symmetry": "B2 (∥ c)", "relative_intensity": 0, "raman_active": true, "kinetic_energy": "O 72%, V 17%", "motion": "turns VO₄ groups"}, {"frequency_cm-1": 169, "symmetry": "E (⊥ c)", "relative_intensity": 2, "raman_active": true, "kinetic_energy": "O 49%, Cu 22%, V 21%"}, {"frequency_cm-1": 180, "symmetry": "A1", "relative_intensity": null, "raman_active": true, "kinetic_energy": "O 44%, V 33%, Cu 23%", "motion": "shifts VO₄ groups"}, {"frequency_cm-1": 181, "symmetry": "E (⊥ c)", "relative_intensity": 1, "raman_active": true, "kinetic_energy": "O 54%, V 25%, Cu 16%"}, {"frequency_cm-1": 185, "symmetry": "E (⊥ c)", "relative_intensity": 6, "raman_active": true, "kinetic_energy": "O 65%, V 19%"}, {"frequency_cm-1": 186, "symmetry": "B2 (∥ c)", "relative_intensity": 0, "raman_active": true, "kinetic_energy": "O 51%, V 36%", "motion": "shifts VO₄ groups"}, {"frequency_cm-1": 193, "symmetry": "A2", "relative_intensity": null, "raman_active": false, "kinetic_energy": "O 61%, V 27%"}, {"frequency_cm-1": 193, "symmetry": "B1", "relative_intensity": null, "raman_active": true, "kinetic_energy": "Cu 53%, O 36%"}, {"frequency_cm-1": 194, "symmetry": "A1", "relative_intensity": null, "raman_active": true, "kinetic_energy": "O 77%, Cu 20%"}, {"frequency_cm-1": 196, "symmetry": "E (⊥ c)", "relative_intensity": 2, "raman_active": true, "kinetic_energy": "O 66%, Cu 20%"}, {"frequency_cm-1": 201, "symmetry": "A2", "relative_intensity": null, "raman_active": false, "kinetic_energy": "O 61%, Cu 21%, V 18%"}, {"frequency_cm-1": 203, "symmetry": "B1", "relative_intensity": null, "raman_active": true, "kinetic_energy": "O 47%, V 37%", "motion": "shifts VO₄ groups"}, {"frequency_cm-1": 205, "symmetry": "E (⊥ c)", "relative_intensity": 3, "raman_active": true, "kinetic_energy": "O 64%, V 16%"}, {"frequency_cm-1": 207, "symmetry": "E (⊥ c)", "relative_intensity": 0, "raman_active": true, "kinetic_energy": "O 48%, Cu 39%"}, {"frequency_cm-1": 219, "symmetry": "A1", "relative_intensity": null, "raman_active": true, "kinetic_energy": "O 67%, Cu 32%", "motion": "turns VO₄ groups"}, {"frequency_cm-1": 219, "symmetry": "A2", "relative_intensity": null, "raman_active": false, "kinetic_energy": "O 52%, V 45%", "motion": "shifts VO₄ groups"}, {"frequency_cm-1": 220, "symmetry": "E (⊥ c)", "relative_intensity": 0, "raman_active": true, "kinetic_energy": "O 60%, Cu 20%, V 19%"}, {"frequency_cm-1": 221, "symmetry": "B2 (∥ c)", "relative_intensity": 0, "raman_active": true, "kinetic_energy": "O 93%", "motion": "turns VO₄ groups"}, {"frequency_cm-1": 227, "symmetry": "B1", "relative_intensity": null, "raman_active": true, "kinetic_energy": "O 66%, Cu 23%"}, {"frequency_cm-1": 239, "symmetry": "A1", "relative_intensity": null, "raman_active": true, "kinetic_energy": "O 55%, Cu 32%"}, {"frequency_cm-1": 245, "symmetry": "B1", "relative_intensity": null, "raman_active": true, "kinetic_energy": "O 72%, Cu 17%", "motion": "turns VO₄ groups"}, {"frequency_cm-1": 247, "symmetry": "E (⊥ c)", "relative_intensity": 0, "raman_active": true, "kinetic_energy": "O 72%"}, {"frequency_cm-1": 252, "symmetry": "A2", "relative_intensity": null, "raman_active": false, "kinetic_energy": "O 74%, V 21%"}, {"frequency_cm-1": 267, "symmetry": "E (⊥ c)", "relative_intensity": 2, "raman_active": true, "kinetic_energy": "O 74%, Cu 18%"}, {"frequency_cm-1": 269, "symmetry": "B2 (∥ c)", "relative_intensity": 3, "raman_active": true, "kinetic_energy": "O 48%, Cu 37%, V 15%"}, {"frequency_cm-1": 277, "symmetry": "E (⊥ c)", "relative_intensity": 6, "raman_active": true, "kinetic_energy": "O 63%, Cu 29%"}, {"frequency_cm-1": 279, "symmetry": "A2", "relative_intensity": null, "raman_active": false, "kinetic_energy": "O 81%"}, {"frequency_cm-1": 279, "symmetry": "A1", "relative_intensity": null, "raman_active": true, "kinetic_energy": "Cu 56%, O 36%"}, {"frequency_cm-1": 292, "symmetry": "E (⊥ c)", "relative_intensity": 0, "raman_active": true, "kinetic_energy": "O 55%, Cu 33%"}, {"frequency_cm-1": 294, "symmetry": "B2 (∥ c)", "relative_intensity": 0, "raman_active": true, "kinetic_energy": "O 79%", "motion": "bends VO₄ groups"}, {"frequency_cm-1": 300, "symmetry": "B1", "relative_intensity": null, "raman_active": true, "kinetic_energy": "O 83%", "motion": "bends VO₄ groups"}, {"frequency_cm-1": 314, "symmetry": "B1", "relative_intensity": null, "raman_active": true, "kinetic_energy": "O 80%, Cu 16%", "motion": "bends VO₄ groups"}, {"frequency_cm-1": 316, "symmetry": "E (⊥ c)", "relative_intensity": 0, "raman_active": true, "kinetic_energy": "O 94%", "motion": "bends VO₄ groups"}, {"frequency_cm-1": 325, "symmetry": "E (⊥ c)", "relative_intensity": 0, "raman_active": true, "kinetic_energy": "O 92%", "motion": "bends VO₄ groups"}, {"frequency_cm-1": 331, "symmetry": "B1", "relative_intensity": null, "raman_active": true, "kinetic_energy": "O 78%, Cu 20%", "motion": "bends VO₄ groups"}, {"frequency_cm-1": 337, "symmetry": "A2", "relative_intensity": null, "raman_active": false, "kinetic_energy": "O 91%", "motion": "bends VO₄ groups"}, {"frequency_cm-1": 343, "symmetry": "A2", "relative_intensity": null, "raman_active": false, "kinetic_energy": "O 75%"}, {"frequency_cm-1": 346, "symmetry": "A1", "relative_intensity": null, "raman_active": true, "kinetic_energy": "O 97%", "motion": "bends VO₄ groups"}, {"frequency_cm-1": 353, "symmetry": "E (⊥ c)", "relative_intensity": 0, "raman_active": true, "kinetic_energy": "O 79%", "motion": "bends VO₄ groups"}, {"frequency_cm-1": 357, "symmetry": "B2 (∥ c)", "relative_intensity": 1, "raman_active": true, "kinetic_energy": "O 80%, Cu 17%"}, {"frequency_cm-1": 368, "symmetry": "E (⊥ c)", "relative_intensity": 0, "raman_active": true, "kinetic_energy": "O 87%", "motion": "bends VO₄ groups"}, {"frequency_cm-1": 371, "symmetry": "A1", "relative_intensity": null, "raman_active": true, "kinetic_energy": "O 90%", "motion": "bends VO₄ groups"}, {"frequency_cm-1": 373, "symmetry": "B1", "relative_intensity": null, "raman_active": true, "kinetic_energy": "O 92%", "motion": "bends VO₄ groups"}, {"frequency_cm-1": 377, "symmetry": "B2 (∥ c)", "relative_intensity": 0, "raman_active": true, "kinetic_energy": "O 70%, V 29%", "motion": "bends VO₄ groups"}, {"frequency_cm-1": 379, "symmetry": "A1", "relative_intensity": null, "raman_active": true, "kinetic_energy": "O 78%", "motion": "bends VO₄ groups"}, {"frequency_cm-1": 382, "symmetry": "E (⊥ c)", "relative_intensity": 1, "raman_active": true, "kinetic_energy": "O 88%", "motion": "bends VO₄ groups"}, {"frequency_cm-1": 390, "symmetry": "E (⊥ c)", "relative_intensity": 0, "raman_active": true, "kinetic_energy": "O 65%, V 21%", "motion": "bends VO₄ groups"}, {"frequency_cm-1": 392, "symmetry": "A1", "relative_intensity": null, "raman_active": true, "kinetic_energy": "O 95%", "motion": "bends VO₄ groups"}, {"frequency_cm-1": 403, "symmetry": "B1", "relative_intensity": null, "raman_active": true, "kinetic_energy": "O 83%", "motion": "bends VO₄ groups"}, {"frequency_cm-1": 407, "symmetry": "E (⊥ c)", "relative_intensity": 3, "raman_active": true, "kinetic_energy": "O 87%", "motion": "bends VO₄ groups"}, {"frequency_cm-1": 409, "symmetry": "B2 (∥ c)", "relative_intensity": 0, "raman_active": true, "kinetic_energy": "O 65%, V 24%", "motion": "bends VO₄ groups"}, {"frequency_cm-1": 426, "symmetry": "A1", "relative_intensity": null, "raman_active": true, "kinetic_energy": "O 88%", "motion": "bends VO₄ groups"}, {"frequency_cm-1": 429, "symmetry": "B1", "relative_intensity": null, "raman_active": true, "kinetic_energy": "O 77%", "motion": "bends VO₄ groups"}, {"frequency_cm-1": 431, "symmetry": "A2", "relative_intensity": null, "raman_active": false, "kinetic_energy": "O 60%, Cu 20%, V 20%", "motion": "bends VO₄ groups"}, {"frequency_cm-1": 431, "symmetry": "E (⊥ c)", "relative_intensity": 0, "raman_active": true, "kinetic_energy": "O 69%, Cu 16%", "motion": "bends VO₄ groups"}, {"frequency_cm-1": 439, "symmetry": "E (⊥ c)", "relative_intensity": 0, "raman_active": true, "kinetic_energy": "O 77%, V 21%", "motion": "bends VO₄ groups"}, {"frequency_cm-1": 439, "symmetry": "B2 (∥ c)", "relative_intensity": 2, "raman_active": true, "kinetic_energy": "O 75%", "motion": "bends VO₄ groups"}, {"frequency_cm-1": 450, "symmetry": "A2", "relative_intensity": null, "raman_active": false, "kinetic_energy": "O 84%", "motion": "stretches Cu–O"}, {"frequency_cm-1": 451, "symmetry": "B2 (∥ c)", "relative_intensity": 0, "raman_active": true, "kinetic_energy": "O 84%", "motion": "bends VO₄ groups"}, {"frequency_cm-1": 453, "symmetry": "A1", "relative_intensity": null, "raman_active": true, "kinetic_energy": "O 85%", "motion": "bends VO₄ groups"}, {"frequency_cm-1": 454, "symmetry": "B1", "relative_intensity": null, "raman_active": true, "kinetic_energy": "O 92%", "motion": "bends VO₄ groups"}, {"frequency_cm-1": 461, "symmetry": "E (⊥ c)", "relative_intensity": 0, "raman_active": true, "kinetic_energy": "O 72%, V 18%", "motion": "bends VO₄ groups"}, {"frequency_cm-1": 469, "symmetry": "A2", "relative_intensity": null, "raman_active": false, "kinetic_energy": "O 79%, V 18%", "motion": "bends VO₄ groups"}, {"frequency_cm-1": 482, "symmetry": "E (⊥ c)", "relative_intensity": 2, "raman_active": true, "kinetic_energy": "O 87%", "motion": "bends VO₄ groups"}, {"frequency_cm-1": 671, "symmetry": "B2 (∥ c)", "relative_intensity": 40, "raman_active": true, "kinetic_energy": "O 65%, V 34%", "motion": "stretches V–O antisymmetrically"}, {"frequency_cm-1": 677, "symmetry": "A2", "relative_intensity": null, "raman_active": false, "kinetic_energy": "O 65%, V 35%", "motion": "stretches V–O antisymmetrically"}, {"frequency_cm-1": 723, "symmetry": "E (⊥ c)", "relative_intensity": 19, "raman_active": true, "kinetic_energy": "O 77%, V 23%", "motion": "stretches V–O antisymmetrically"}, {"frequency_cm-1": 743, "symmetry": "E (⊥ c)", "relative_intensity": 29, "raman_active": true, "kinetic_energy": "O 69%, V 31%", "motion": "stretches V–O antisymmetrically"}, {"frequency_cm-1": 753, "symmetry": "B2 (∥ c)", "relative_intensity": 0, "raman_active": true, "kinetic_energy": "O 65%, V 35%", "motion": "stretches V–O antisymmetrically"}, {"frequency_cm-1": 757, "symmetry": "A1", "relative_intensity": null, "raman_active": true, "kinetic_energy": "O 71%, V 29%", "motion": "stretches V–O antisymmetrically"}, {"frequency_cm-1": 765, "symmetry": "A2", "relative_intensity": null, "raman_active": false, "kinetic_energy": "O 66%, V 34%", "motion": "stretches V–O antisymmetrically"}, {"frequency_cm-1": 767, "symmetry": "E (⊥ c)", "relative_intensity": 100, "raman_active": true, "kinetic_energy": "O 69%, V 31%", "motion": "stretches V–O antisymmetrically"}, {"frequency_cm-1": 779, "symmetry": "B1", "relative_intensity": null, "raman_active": true, "kinetic_energy": "O 77%, V 23%", "motion": "stretches V–O antisymmetrically"}, {"frequency_cm-1": 783, "symmetry": "A1", "relative_intensity": null, "raman_active": true, "kinetic_energy": "O 80%, V 20%", "motion": "stretches V–O"}, {"frequency_cm-1": 806, "symmetry": "E (⊥ c)", "relative_intensity": 0, "raman_active": true, "kinetic_energy": "O 76%, V 23%", "motion": "stretches V–O antisymmetrically"}, {"frequency_cm-1": 810, "symmetry": "B2 (∥ c)", "relative_intensity": 58, "raman_active": true, "kinetic_energy": "O 69%, V 31%", "motion": "stretches V–O antisymmetrically"}, {"frequency_cm-1": 818, "symmetry": "A2", "relative_intensity": null, "raman_active": false, "kinetic_energy": "O 67%, V 33%", "motion": "stretches V–O antisymmetrically"}, {"frequency_cm-1": 824, "symmetry": "B1", "relative_intensity": null, "raman_active": true, "kinetic_energy": "O 94%", "motion": "stretches V–O"}, {"frequency_cm-1": 826, "symmetry": "E (⊥ c)", "relative_intensity": 2, "raman_active": true, "kinetic_energy": "O 72%, V 28%", "motion": "stretches V–O antisymmetrically"}, {"frequency_cm-1": 855, "symmetry": "A1", "relative_intensity": null, "raman_active": true, "kinetic_energy": "O 98%", "motion": "stretches V–O symmetrically"}, {"frequency_cm-1": 857, "symmetry": "E (⊥ c)", "relative_intensity": 3, "raman_active": true, "kinetic_energy": "O 92%", "motion": "stretches V–O"}, {"frequency_cm-1": 859, "symmetry": "B1", "relative_intensity": null, "raman_active": true, "kinetic_energy": "O 92%", "motion": "stretches V–O"}, {"frequency_cm-1": 875, "symmetry": "B2 (∥ c)", "relative_intensity": 0, "raman_active": true, "kinetic_energy": "O 68%, V 32%", "motion": "stretches V–O antisymmetrically"}, {"frequency_cm-1": 878, "symmetry": "E (⊥ c)", "relative_intensity": 0, "raman_active": true, "kinetic_energy": "O 78%, V 22%", "motion": "stretches V–O"}, {"frequency_cm-1": 880, "symmetry": "E (⊥ c)", "relative_intensity": 22, "raman_active": true, "kinetic_energy": "O 76%, V 24%", "motion": "stretches V–O"}, {"frequency_cm-1": 881, "symmetry": "A1", "relative_intensity": null, "raman_active": true, "kinetic_energy": "O 87%", "motion": "stretches V–O"}, {"frequency_cm-1": 904, "symmetry": "A2", "relative_intensity": null, "raman_active": false, "kinetic_energy": "O 68%, V 32%", "motion": "stretches V–O antisymmetrically"}, {"frequency_cm-1": 921, "symmetry": "B1", "relative_intensity": null, "raman_active": true, "kinetic_energy": "O 76%, V 23%", "motion": "stretches V–O antisymmetrically"}]}, "structure": {"cell": {"a": 12.83, "c": 8.095}, "sites": [["Ba", "4a", 0, 0, 0], ["Ba", "4b", 0, 0, 0.5], ["Cu", "16e", 0.1575, 0.176, 0.2568], ["V", "8d", 0.4481, 0.25, 0.125], ["V", "8d", 0.9016, 0.25, 0.125], ["O", "16e", 0.021, 0.663, 0.0321], ["O", "16e", 0.0244, 0.6594, 0.5245], ["O", "16e", 0.1285, 0.1832, 0.4887], ["O", "16e", 0.1728, 0.6768, 0.269]], "relaxed_in": "r²SCAN", "starting_structure": "a measured one from the Crystallography Open Database"}, "ground_state": {"method": "r²SCAN", "program": "dft", "energy_above_hull_meV_per_atom": 1, "magnetic_order": "antiferromagnetic"}, "notes_on_the_results": {"notes": ["The Born charges, as means over directions and each element's atoms, are 2.98 for Ba, 2.22 for Cu, 3.99 for V and −1.92 for O. A line's dipole needn't follow from the mean Born charges, since their principal values run from 1.77 to 2.67 for Cu and from −4.07 to −0.76 for O.", "The remaining notes are on the crystal's structure and ground state.", "Without a U, the gap in r²SCAN of a compound with moments on an open d shell can be several times too narrow."]}, "run_times": {"this_property": ["r²SCAN finite-difference Γ-point phonons with their ground state (52 atoms, 32 k-points, spin-polarised): 2.6 h on 16 vCPUs (Intel Xeon).", "r²SCAN single point with Berry-phase polarisation, 79 runs (52 atoms, 5×5×5 k-mesh, spin-polarised): 2.4 to 11 min each on 16 vCPUs, summing to 7.9 h.", "HSE06 single point (52 atoms, 3×3×3 k-mesh, spin-polarised): 12 min on 16 vCPUs (Intel Xeon).", "HSE06 DFPT permittivity and Born charges with their ground state (52 atoms, 3×3×3 k-mesh, further k-points of its own for the field's response, spin-polarised): 1.9 h on 32 vCPUs (Intel Xeon).", "Together these used 231 vCPU-hours."]}}